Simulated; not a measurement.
{"subject": "Diffusion of one O adatom on bare tetragonal W₂N(001), of the β-Mo₂N type", "series": ["Adatoms on bare tetragonal W₂N(001), of the β-Mo₂N type, in which the adatom changes", "O adatoms on bare faces of compounds and semiconductors, in which the substrate changes"], "substrate": "The cell has W₆₄N₃₂ and one adatom, in 12.10 × 12.10 Å at 90°, and is 21.8 Å high. The slab was cut from the bulk crystal, with 4 atomic layers. The lowest 2 are held at the bulk's places. The best arrangements from annealing with the learned potential PET-MAD-S were at most 0.01 eV lower in DFT. Its lattice constants are r²SCAN+rVV10's. This ordered crystal is a model of the cubic phase, whose N atoms are disordered. So a structure in which the slab's atoms have moved far can count some of that gain as binding. The clean slab was relaxed in each semilocal method, also from one random shake, which found nothing lower by over 0.02 eV.", "method": {"rev-vdW-DF2": "Plane-wave PAW in the DFT code, with a cutoff of 510 eV (the middle of a smooth one), 3 × 3 k-points centred on Γ, Gaussian smearing of 0.15 eV extrapolated to zero, and a dipole correction. Sites and saddles were run without spin, unless a test of each found a lower magnetic state. Each site and saddle is converged to 0.03 eV/Å on DFT's own forces, and each saddle's DFT curvature along its path is negative or nearly zero, unless a doubt says otherwise. Forces had an SCF tolerance of 1e-6 eV an atom, which is looser than the default. Each energy had the default, and the program's search for lower electronic states. In a magnetic slab that search keeps the order of the slab's moments.", "r²SCAN+rVV10": "Converged in the same way in the same cell, with a cutoff of 570 eV. Its points began at rev-vdW-DF2's, and it had no search of its own for other sites or paths.", "RPBE": "Converged in the same way in the same cell, with a cutoff of 510 eV. Its points began at rev-vdW-DF2's, and it had no search of its own for other sites or paths.", "search": "The learned potential PET-MAD-S v1.6.0 and then PET-OMAD-S v1.0.0, corrected to this case's 40 rev-vdW-DF2 points, proposed the structures. From 9 unlike places it found 3 sites and traced 4 paths between sites. Exchange with the surface's atoms isn't covered. Every energy here is DFT's, but which sites a saddle joins, and the stability of each point in other directions, rest on that corrected potential.", "left_out": "The energies have no zero-point or thermal part, and no spin–orbit coupling. The cell is neutral, and the surface has no defects but those named."}, "known_errors": ["Against 87 measured barriers on flat faces, mostly of metals, r²SCAN+rVV10's median error is 26% (0.08 eV), more often too high than too low, which misses our mark of 20%. Between cases that share an adatom or a substrate and differ by over 0.1 eV, it has the right order in 169 of 186 pairs, with a mean error of 47% of the mean difference. The measurements have errors too, and those of different laboratories sometimes differ severalfold. Only 9 of them aren't on metals (Ge(001), Si(001), TiO2(110), graphene), and there the median error is 31% (0.09 eV), or 26% in PBEsol.", "Against 26 measured adsorption energies of metal atoms, nearly all on metals, r²SCAN+rVV10's median error is 26% (0.53 eV; always guessing the measured median gives 15%), and it binds too strongly in 21. That misses our mark of 10%.", "A harder search from other starts, begun on another potential, was made for 19 random cases of this sort (4 slower ones, on the less symmetric faces above all, had not ended, and may do worse). It changed 1 of 18 barriers by over 0.03 eV (+0.12 eV), and 3 more had a value in only one of the searches. Rearranged structures are only met by chance, and it met one over 0.1 eV below the usual search's lowest in 4 of those cases. In one its lowest site was 0.1 eV (3%) lower.", "Thicker or wider slabs of this sort weren't tried with an adatom."], "meanings": "An adsorption energy is from the clean slab and the free atom, and is negative where the atom binds. A barrier for hopping is the highest saddle on the lowest route that was found from the adatom's lowest site to a copy of it, less that site's energy. A structure counts as rearranged, and not as a site, if an atom of the slab has left its place, or if the adatom lies over 2 Å below where it would touch the slab from above (by covalent radii).", "doubts": ["Some of these results are doubtful; see the notes after them."], "energies_eV": {"barrier for hopping, in the easiest direction": {"rev-vdW-DF2": 0.51, "r²SCAN+rVV10": 0.605, "RPBE": 0.682}, "barrier for hopping, in any other direction": {"rev-vdW-DF2": 0.649, "r²SCAN+rVV10": 0.719, "RPBE": 0.687}, "adsorption energy": {"rev-vdW-DF2": -6.724, "r²SCAN+rVV10": -6.697, "RPBE": -6.26}}, "agreement_between_methods": ["The barrier for hopping spans 0.172 eV among these 3 methods, or 29% of their mean size.", "The adsorption energy spans 0.464 eV among these 3 methods, or 7% of their mean size.", "They agree on the sign of each energy that more than one of them gives."], "rates_per_second": {"about": "At 25, 100, 250 and 400 °C, for crossing one copy of that saddle from the site that its barrier counts from, by transition-state theory with no tunnelling or recrossing. Every method takes rev-vdW-DF2's prefactors, which treat the adatom alone, on a held slab, as a quantum harmonic oscillator. The prefactors haven't been checked against measurements, and an error of 0.1 eV in a barrier changes a rate 49-fold at 25 °C and 5.6-fold at 400 °C.", "hopping, in the easiest direction": {"prefactor": "7.9e12, 6.9e12, 6.0e12, 5.7e12 (from vibrations of 4.1, 5.9 and 26.8 THz at the site, and 8.1 and 15.3 THz across the saddle)", "rev-vdW-DF2": "1.9e4, 8.9e5, 7.4e7, 8.7e8", "r²SCAN+rVV10": "4.7e2, 4.6e4, 9.0e6, 1.7e8", "RPBE": "2.3e1, 4.2e3, 1.6e6, 4.5e7", "fastest_over_slowest": "8.1e2, 2.1e2, 45, 19"}, "hopping, in any other direction": {"prefactor": "6.3e12, 5.9e12, 5.5e12, 5.3e12 (from vibrations of 4.1, 5.9 and 26.8 THz at the site, and 5.8 and 22.1 THz across the saddle)", "rev-vdW-DF2": "6.7e1, 1.0e4, 3.1e6, 7.3e7", "r²SCAN+rVV10": "4.4e0, 1.1e3, 6.5e5, 2.2e7", "RPBE": "1.5e1, 3.1e3, 1.3e6, 3.8e7", "fastest_over_slowest": "15, 8.8, 4.7, 3.3"}}, "routes_in_rev-vdW-DF2": {"barrier for hopping, in the easiest direction": "On the corrected potential the route has 3 moves, of 1.7, 1.6 and 1.7 Å, and advances by (-3.0, 3.0) Å.", "barrier for hopping, in any other direction": "On the corrected potential the route has 4 moves, of 1.7, 1.7, 1.7 and 1.7 Å, and advances by (3.0, 3.0) Å."}, "sites_and_saddles_in_rev-vdW-DF2": {"lowest site": {"nearest_neighbours_A": "1 W at 1.72", "height_over_the_clean_slab's_outermost_atom_A": 1.77, "most_displaced_atom_of_the_slab": "W, by 0.30 Å", "adatom's_Bader_charge_e": -0.87, "adatom's_Hirshfeld_moment_muB": 0.0, "change_in_the_work_function_eV": 0.24, "atoms_around_the_adatom_A": "O 0.00 0.00 0.00; W 0.00 0.00 -1.72; N -1.54 -1.54 -1.94; N 1.54 1.54 -1.93; W 0.03 3.03 -2.15; W -3.03 -0.03 -2.15; W -0.03 -3.03 -2.15; W 3.03 0.03 -2.15; N 0.00 0.00 -4.03"}, "saddle of the hop in the easiest direction": {"energy_over_the_lowest_site_eV": 0.51, "nearest_neighbours_A": "1 W at 1.98, 1 W at 2.27", "height_over_the_clean_slab's_outermost_atom_A": 0.94, "most_displaced_atom_of_the_slab": "W, by 0.25 Å", "adatom's_Bader_charge_e": -1.07, "adatom's_Hirshfeld_moment_muB": 0.0, "change_in_the_work_function_eV": 0.05, "adatom's_rough_share_of_the_motion_along_the_path": 0.72, "atoms_around_the_adatom_A": "O 0.00 0.00 0.00; W 1.09 1.03 -1.29; W -1.74 0.85 -1.17; W 0.95 -1.83 -1.18; N -0.41 2.61 -0.98; N 2.67 -0.49 -0.96; W -1.95 -2.03 -1.34; W -0.44 -0.52 -3.07; N -3.44 -0.51 -0.94; N -0.43 -3.51 -0.95; N -1.91 1.06 -3.20; N 1.13 -1.99 -3.21; W -0.40 2.56 -3.17; W 2.64 -0.47 -3.16"}, "saddle of the hop in another direction": {"energy_over_the_lowest_site_eV": 0.649, "nearest_neighbours_A": "1 W at 1.79", "height_over_the_clean_slab's_outermost_atom_A": 1.37, "most_displaced_atom_of_the_slab": "W, by 0.21 Å", "adatom's_Bader_charge_e": -0.94, "adatom's_Hirshfeld_moment_muB": 0.0, "change_in_the_work_function_eV": 0.18, "adatom's_rough_share_of_the_motion_along_the_path": 0.84, "atoms_around_the_adatom_A": "O 0.00 0.00 0.00; W -0.80 -0.47 -1.53; N 0.72 -2.12 -1.47; W 2.15 -0.48 -1.61; N -2.39 1.04 -1.40; W -0.89 2.58 -1.64; W 0.65 1.03 -3.39; W 2.17 2.53 -1.74; W -0.89 -3.52 -1.65; N 3.69 1.02 -1.35"}, "other site 1": {"energy_over_the_lowest_site_eV": 0.258, "nearest_neighbours_A": "1 W at 1.92, 1 W at 2.06", "height_over_the_clean_slab's_outermost_atom_A": 1.14, "most_displaced_atom_of_the_slab": "N, by 0.29 Å", "adatom's_Bader_charge_e": -1.04, "adatom's_Hirshfeld_moment_muB": 0.0, "change_in_the_work_function_eV": 0.11, "atoms_around_the_adatom_A": "O 0.00 0.00 0.00; W 0.23 -1.41 -1.28; W 0.44 1.43 -1.42; N 2.10 0.05 -1.40; W -2.59 1.59 -1.42; W -1.07 0.05 -3.18; W -2.64 -1.46 -1.53; N -1.10 -3.01 -1.10; N -1.08 3.05 -1.11; N 0.48 -1.47 -3.36; W 1.99 0.06 -3.50; W 3.51 -1.45 -1.53; W 3.56 1.66 -1.41"}, "other site 2": {"energy_over_the_lowest_site_eV": 0.444, "nearest_neighbours_A": "1 W at 1.73", "height_over_the_clean_slab's_outermost_atom_A": 1.76, "most_displaced_atom_of_the_slab": "W, by 0.39 Å", "adatom's_Bader_charge_e": -0.85, "adatom's_Hirshfeld_moment_muB": 0.0, "change_in_the_work_function_eV": 0.24, "atoms_around_the_adatom_A": "O 0.00 0.00 0.00; W 0.00 0.00 -1.73; N -1.56 1.56 -1.82; N 1.56 -1.56 -1.82; W -3.03 0.00 -2.04; W 0.00 -3.03 -2.04; W 0.00 3.03 -2.04; W 3.03 0.00 -2.04"}}, "clean_surface": {"work_function_eV": {"rev-vdW-DF2": 4.22, "r²SCAN+rVV10": 3.87, "RPBE": 3.7}, "top_layer's_d_band_centre_from_the_Fermi_level_eV": {"rev-vdW-DF2": {"W": -0.22}}, "largest_Hirshfeld_moment_of_an_atom_muB": {"rev-vdW-DF2": 0.0, "r²SCAN+rVV10": 0.42, "RPBE": 0.0}}, "free_atom": {"moment_muB": {"rev-vdW-DF2": 2.0, "r²SCAN+rVV10": 2.0, "RPBE": 2.0}}, "notes_on_the_results": {"doubts": ["The clean slab is magnetic in r²SCAN+rVV10 (up to 0.42 μB on an atom), but not in rev-vdW-DF2 and RPBE. That magnetism may be an error of the functional, which its values then carry."]}, "run_times": ["r²SCAN+rVV10 relaxation of a clean slab (96 atoms): 4,241 s on 16 vCPUs (AMD EPYC).", "rev-vdW-DF2 relaxation of a clean slab, 2 runs (96 atoms): 83 to 609 s each on 16 vCPUs (AMD EPYC).", "search for sites and paths on the learned potential PET-MAD-S v1.6.0 (97 atoms): 342 s on 8 vCPUs (AMD EPYC).", "rev-vdW-DF2 single points that steer the search in the DFT code, 3 runs (97 atoms): 77 to 515 s each on 16 vCPUs (AMD EPYC 9755, Intel Xeon).", "search for sites and paths on the learned potential PET-OMAD-S v1.0.0, corrected to the DFT points so far, 3 runs (97 atoms): 268 to 539 s each on 8 vCPUs (AMD EPYC, Intel Xeon).", "rev-vdW-DF2 points that settle a minimum, and its search for lower states, in the DFT code, 3 runs (97 atoms): 945 to 1,203 s each on 16 vCPUs (AMD EPYC, Intel Xeon 6975P-C).", "rev-vdW-DF2 points that settle a saddle, and its search for lower states, in the DFT code, 4 runs (97 atoms): 448 to 1,205 s each on 16 vCPUs (AMD EPYC, Intel Xeon 6975P-C, Intel Xeon Platinum 8488C).", "rev-vdW-DF2 single point of a clean slab, with the search for lower states, in the DFT code (96 atoms): 494 s on 16 vCPUs (AMD EPYC).", "rev-vdW-DF2 states of a free atom in the DFT code (1 atoms): 38 s on 8 vCPUs (AMD EPYC).", "rev-vdW-DF2 single points for the adatom's vibrations in the DFT code, 3 runs (97 atoms): 360 to 541 s each on 16 vCPUs (AMD EPYC 9755, Intel Xeon).", "single point of the clean slab, with no result as it ran out of memory: 3,900 s on 16 vCPUs (AMD EPYC 9755).", "r²SCAN+rVV10 single point of a clean slab, with the search for lower states, in the DFT code (96 atoms): 2,518 s on 32 vCPUs (AMD EPYC 9755).", "r²SCAN+rVV10 states of a free atom in the DFT code (1 atoms): 51 s on 8 vCPUs (AMD EPYC).", "r²SCAN+rVV10 points that settle a minimum, and its search for lower states, in the DFT code, 2 runs (97 atoms): 2,237 to 2,810 s each on 32 vCPUs (AMD EPYC, AMD EPYC 9755).", "r²SCAN+rVV10 points that settle a saddle, and its search for lower states, in the DFT code, 2 runs (97 atoms): 2,286 to 4,759 s each on 32 vCPUs (AMD EPYC).", "RPBE relaxation of a clean slab, 2 runs (96 atoms): 103 to 472 s each on 16 vCPUs (AMD EPYC).", "RPBE single point of a clean slab, with the search for lower states, in the DFT code (96 atoms): 574 s on 16 vCPUs (AMD EPYC).", "RPBE states of a free atom in the DFT code (1 atoms): 16 s on 8 vCPUs (AMD EPYC).", "RPBE points that settle a minimum, and its search for lower states, in the DFT code, 2 runs (97 atoms): 701 to 1,294 s each on 16 vCPUs (Intel Xeon).", "RPBE points that settle a saddle, and its search for lower states, in the DFT code, 2 runs (97 atoms): 1,027 to 2,630 s each on 16 vCPUs (AMD EPYC, Intel Xeon)."]}